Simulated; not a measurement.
{"formula": "Ti5MnAl2", "space_group": "I4/mmm", "property": "plasma frequency and Fermi velocity", "method": {"name": "r²SCAN", "program": "The DFT code and BoltzTraP2 26.3.1", "known_error": "In our tests on 28 metals, its plasma frequencies missed the measured ones by 13% in the median and were mostly too high, most of all in the magnets Fe and FeSn, at 1.7 and 2.6 times the measured."}, "notes": ["BoltzTraP2 interpolated the bands from 161 irreducible k-points. The sums over the Fermi surface are at 300 K, without spin–orbit coupling. The plasma frequency is Drude's, unscreened. All electrons are taken to have one mean free path λ, which isn't calculated. Correlations that make electrons heavier are left out.", "These are the figures of the magnetic order that is given, and can change much with that order.", "The remaining notes are on the crystal's structure and ground state.", "r²SCAN can give a metal moments that are too large, or that the real one lacks, and can choose the wrong order."], "structure": {"cell": {"a": 4.521, "c": 12.359}, "sites": [["Ti", "2a", 0, 0, 0], ["Ti", "8g", 0, 0.5, 0.1184], ["Mn", "2b", 0, 0, 0.5], ["Al", "4e", 0, 0, 0.2492]], "relaxed_in": "r²SCAN", "starting_structure": "a calculated one from the Alexandria database"}, "values": {"plasma_frequency_eV": 2.93, "rms_fermi_velocity_1e5_m_per_s": 3.37, "resistivity_times_mean_free_path_1e-16_ohm_m2": 19.8, "lowest_plasma_frequency_eV": 2.23, "highest_plasma_frequency_eV": 3.23, "resistivity_times_mean_free_path_along_best_axis_1e-16_ohm_m2": 16.5, "resistivity_times_mean_free_path_along_worst_axis_1e-16_ohm_m2": 33.4, "spin_polarisation_of_current_percent": 20}, "ground_state": {"method": "r²SCAN", "program": "dft", "energy_above_hull_meV_per_atom": 106, "magnetic_order": "ferrimagnetic"}, "notes_on_the_results": {"notes": ["The plasma frequency is 3.23 eV in the ab plane and 2.23 along c, with a root mean square of 2.93.", "The resistivity times λ is 16.5 × 10⁻¹⁶ Ω m² in the ab plane and 33.4 along c, with a harmonic mean of 19.8.", "The mean plasma frequency is 2.27 eV for the majority spin and 1.85 eV for the minority spin, which add in squares. In these sums the two spins have 0.30 and 0.16 states per eV and atom, with root-mean-square velocities of 3.25 and 3.57 × 10⁵ m/s. With one relaxation time, the current's spin polarisation is 20%, in favour of the majority spin."]}, "run_times": {"this_property": ["r²SCAN single point with band energies, 3 runs (8 atoms, 784 k-points, spin-polarised): from 12 s (bands at 65 k-points) to 27 s (bands at 320 k-points) on 16 vCPUs (Intel Xeon), summing to 62 s.", "BoltzTraP2, band interpolation and Boltzmann transport, 2 runs (8 atoms, 15 bands): 6 s (65 irreducible k-points) and 6 s (161 irreducible k-points) on 4 vCPUs (AMD EPYC).", "Together these used 17 vCPU-minutes."]}}